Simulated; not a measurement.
{"formula": "Nd3Os2O10", "space_group": "C2/m", "property": "relaxed structure and formation energy", "method": {"name": "r²SCAN", "program": "our DFT code", "known_error": "On compounds of trivalent lanthanides with 4f in the core in our tests, it missed measured volumes by 1.5% and five formation enthalpies by 0.1 eV per atom on average. Its competing phases and elements may have used any of our builds. Put on one zero, their energies agreed within 0.13 meV per atom in nine of ten, but about one magnetic run in fifty ended in another state."}, "notes": ["A learned potential took the relaxation's first steps, and DFT finished it. No distortion of lower symmetry was looked for, except any that an order of spins or orbitals brings, so the crystal may be unstable against one.", "The values with spin–orbit coupling rest on a further run, with no atom moved and the spins started along c. All the others leave it out. In our tests on six compounds, our DFT code and VASP differed by 0.01 eV per atom on average in the coupling's effect on the formation energy. The coupling's change in the states at the Fermi level is from a coarse mesh of k-points, which in our tests left it up to 0.06 per eV per atom off.", "The hull is built from a list of measured and predicted phases of these elements, in the same method. Most of those were relaxed by a learned potential and then loosely by DFT, which in a few left the potential's cell as it was.", "A label such as Nd1 counts that element's sites, in the structure's order.", "The formation energy is relative to double hcp Nd, hcp Os and O₂ molecules.", "Our list of phases has no other structure of this formula, so none was compared.", "Nd is calculated as trivalent, with its 4f electrons held in the core, so their moment and levels are left out. Its PAW file is pslibrary's, regenerated with an added f projector that was set by agreement with VASP.", "Holding 4f in the core leaves false steps in formation energy from one lanthanide to the next. In our tests against measurement, and relative to La₂O₃, the sesquioxides in plain r²SCAN are bound too weakly by 0.4 eV for each Pr, 0.25 for Nd and 0.1 for Sm, and too strongly by up to 0.1 for Tb to Er and 0.2 for Tm. Gd's and Lu's, with 4f in the valence, are 0.15 and 0.2 too weak on that scale. The steps are smaller in alloys. The energy above the hull mostly cancels these steps. A frozen 4f shell overstates the lanthanides' contraction.", "Without a U, r²SCAN can turn an insulating oxide or halide with moments into a metal.", "Its values with spin–orbit coupling are our DFT code's without it, plus the changes that VASP finds in r²SCAN, since our DFT code can't add it with our PAW files that hold 4f electrons in the core.", "The magnetic orders were compared without spin–orbit coupling, which is strong on Os, and can change which is lowest.", "r²SCAN can give a metal moments that are too large, or that the real one lacks, and can choose the wrong order."], "caution": "Some of these results are doubtful; see the notes after them.", "structure": {"cell": {"a": 7.777, "b": 7.828, "c": 6.927, "beta": 115.39}, "sites": [["Nd", "2a", 0, 0, 0], ["Nd", "4h", 0, 0.2555, 0.5], ["Os", "4i", 0.3675, 0, 0.8225], ["O", "4i", 0.094, 0, 0.7155], ["O", "4i", 0.328, 0, 0.526], ["O", "4i", 0.3525, 0, 0.1], ["O", "8j", 0.1396, 0.2592, 0.2148]], "relaxed_in": "r²SCAN", "before_relaxation": {"source": "a guess, made by putting other elements into another crystal's structure, and relaxing or resizing it with learned potentials", "space_group": "C2/m", "cell": {"a": 7.777, "b": 7.831, "c": 6.956, "beta": 115.81}, "sites": [["Nd", "2a", 0, 0, 0], ["Nd", "4h", 0, 0.2528, 0.5], ["Os", "4i", 0.3707, 0, 0.8227], ["O", "4i", 0.0941, 0, 0.7152], ["O", "4i", 0.3332, 0, 0.5289], ["O", "4i", 0.351, 0, 0.0952], ["O", "8j", 0.1416, 0.2555, 0.2174]]}}, "values": {"formation_energy_eV_per_atom": -2.48, "energy_above_hull_meV_per_atom": 0, "band_gap_eV": 0.0, "states_at_fermi_level_per_eV_per_atom": 0.21, "unenhanced_sommerfeld_coefficient_mJ_per_K2_per_mol_of_atoms": 0.5, "density_g_per_cm3": 8.48, "volume_Å3_per_atom": 12.7, "magnetic_order_without_4f_moments": "antiferromagnetic", "kind_of_order_is_decided_in_this_method": true, "net_moment_without_4f_moments_μB_per_formula_unit": 0.0, "formation_energy_with_spin_orbit_eV_per_atom": -2.469, "band_gap_with_spin_orbit_eV": 0.0, "states_at_fermi_level_with_spin_orbit_per_eV_per_atom": 0.22, "dimensions_of_bonding": 3, "is_polar": false, "nearest_neighbours_Å": {"Os–O": 1.9, "Nd–O": 2.38}, "neighbours": {"Nd1": "8 O (2 at 2.38, 4 at 2.47 and 2 at 2.52 Å) [NdO₈ cube]", "Nd2": "8 O at 2.39 to 2.65 Å [4 more O at 3.15 to 3.19 Å]", "Os": "6 O at 1.90 to 2.01 Å and 1 Os at 2.44 Å [OsO₆ octahedron, angles 82 to 104°]", "O1 and O4": "1 Os at 1.90 to 1.93 Å and 3 Nd at 2.38 to 2.65 Å", "O2": "1 Os at 1.94 Å and 2 Nd at 2.39 Å", "O3": "2 Os at 1.98 and 2.01 Å (76° apart) and 1 Nd at 2.52 Å"}, "shortest_distances_of_other_pairs_Å": {"Nd–Os": 3.42, "Nd–Nd": 3.83}, "lowest_mixture_of_other_formulas": [{"formula": "Nd4Os2O11", "space_group": "P4_2/n", "share_of_atoms": 0.756, "formation_energy_eV_per_atom": -2.716, "structure_is_by_analogy": true}, {"formula": "NdOsO4", "space_group": "Pna2_1", "share_of_atoms": 0.133, "formation_energy_eV_per_atom": -2.263, "structure_is_from": "the Materials Project"}, {"formula": "OsO4", "space_group": "C2/c", "share_of_atoms": 0.111, "formation_energy_eV_per_atom": -1.023, "structure_is_from": "the Materials Project"}], "energy_above_that_mixture_meV_per_atom": -12}, "notes_on_the_results": {"notes": ["The states at the Fermi level are averaged over about 0.1 eV. Its bands overlap so little that this average may be what gives it most of them, so they and the Sommerfeld coefficient are only rough.", "Through its 8 O, Nd1 shares edges with 4 Nd and 2 Os, and corners with 4 Nd and 6 Os. Through its 8 O, Nd2 shares edges with 6 Nd and 4 Os, and corners with 2 Nd. Through its 6 O, Os shares edges with 5 Nd and 1 Os, and corners with 3 Nd.", "The relaxed crystal is itself among the listed phases, one built by analogy with a form of La₃Os₂O₁₀.", "It has no gap, as the valence and conduction bands overlap, by at least 0.05 eV.", "In VASP's r²SCAN it has no gap with spin–orbit coupling, as the valence and conduction bands overlap by at least 0.03 eV. Without it there is none, as they overlap by at least 0.05 eV. The two overlaps come from different k-points, so a change in them needn't all be the coupling's."]}, "run_times": {"relaxation_and_ground_state": ["The learned potential PET-OMat, first guess at the structure, which DFT may not use (15 atoms): 11 s on 4 vCPUs (Intel Xeon).", "Our DFT code, r²SCAN single point, 2 runs (15 atoms): 17 s (180 k-points, light settings) and 18 s (45 k-points, spin-polarised) on 4 vCPUs (Intel Xeon).", "Our DFT code, r²SCAN single point, 20 runs (spin-polarised): from 10 s (15 atoms, 200 k-points, light settings) to 95 s (30 atoms, 288 k-points) on 16 vCPUs, summing to 13 min.", "Our DFT code, r²SCAN relaxation, 3 runs (spin-polarised): from 31 s (30 atoms, 5×5×5 k-mesh, 6 steps) to 77 s (30 atoms, 105 k-points, 7 steps) on 16 vCPUs, summing to 2.8 min.", "Our DFT code, r²SCAN single point with band energies, 3 runs (30 atoms, 288 k-points, spin-polarised): from 1.7 min (bands at 15 k-points) to 3.7 min (bands at 196 k-points) on 16 vCPUs (Intel Xeon), summing to 7.8 min."]}}